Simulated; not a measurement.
{"what": "Modifying a surface, as before an etch: added O, on bare Ag(100)", "coverage": "4 O atoms in the cell, which is 3.0 per nm², or 1/4 for each (1×1) cell of the unreconstructed face", "series": "The coverage changes, through 1, 4, 8, 12, 16, 24 and 32 in the cell.", "method": "Plane-wave PAW DFT in our DFT code, with a smooth cutoff centred on 570 eV, a Γ-centred 3×3 mesh, a dipole correction, and Gaussian smearing of 0.2 eV, extrapolated to zero. Slabs and gases were relaxed in r²SCAN+rVV10. RPBE and rev-vdW-DF2 are single points on the r²SCAN+rVV10 structures and lattice, and of those only rev-vdW-DF2 has dispersion. The cell keeps the untreated lattice, so a modified layer can be strained. Energies have no zero-point, thermal or spin–orbit terms, and none is a barrier. Each slab's energy had a search for lower electronic states, spin-polarised ones included. Each gas is the lowest of a few shapes, in each functional's own lowest spin, which needn't be the measured ground state.", "starting_surface": "Ag₈₀, over 132.9 Å². The slab was cut from the bulk crystal, with 5 atomic layers. The lowest 2 are held at the bulk's places.", "search": "Basin hopping with short anneals, on the learned potentials PET-MAD-XS and PET-MAD-S (1.6), which have no spin, tried 8,189 structures, with the added atoms on the surface, in its bonds and beneath it. The lowest structures on like materials and with other added elements were also tried here, first on a learned potential. The surface's own atoms could move, but none was added or lost. A structure didn't count if a molecule had come off, if two like added atoms had bonded, if one lay among the held atoms, or if it stood over 6 Å above the starting top. DFT calculated 16 of them and relaxed 8, with PET-MAD-S choosing the optimiser's steps. DFT ranked them without spin, apart from the few that had a search for lower states. The lowest in this cell needn't be the real surface's form, nor one that it can reach.", "known_errors": "This kind's check against measurements passed for structures, and missed for energies and levels. In r²SCAN+rVV10, 25 bond lengths of adatoms on metals, Si and Ge were off by a mean 1.3% (0.03 Å), and the commonest site was right in all 30 layers, though for I on Ni(100) the lowest structure was a rebuilt one, and not the measured overlayer. It overbound H, O, Cl and I on metals by a mean 12% of the bond to the free atom (0.41 eV in 14 cases, against a mark of 8%), and by 28% in the four with a halogen. On those 14, rev-vdW-DF2 erred by 12% and RPBE by 5%. They take the lowest calculated coverage, which can be below the measured one. In r²SCAN+rVV10, eight changes of a work function, ionisation energy or electron affinity were off by a mean 38% (0.51 eV, against a mark of 25%), and 11 of 12 measured signs were right. The largest error was 87% (2.6 eV), for O on diamond, where the search found a rebuilt layer that the real surface needn't have. Against nine measured enthalpies of reactions among main-group gases, the bare electronic energies were off by a mean 2% (0.16 eV) in r²SCAN+rVV10, 8% in RPBE, 5% in rev-vdW-DF2 and 2% in HSE06. Against four of tungsten's fluorides, which also lack spin–orbit coupling, r²SCAN+rVV10 overbound by a mean 7% (0.9 eV). Removal energies haven't been checked against measurements, and aren't etch rates. They can jump by several eV between coverages, with how well the hole heals. Of about 1,600 whose remaining atoms another calculation also reached, a fifth were over 10% lower with the rest in its lowest known form. RPBE's removal energies can be far below the others'. In one test each on Si, TiN and HfO₂, relaxing the slabs in RPBE at its own volume raised them by 1, 5 and 19% (up to 0.65 eV), which closed under a fifth of that difference. A second search, twice as hard and from another seed, ended over 0.05 eV a cell above or below the first in 3 of 78 plain overlayers, and in 33 of 76 rebuilt layers. Those 33 differed by a median 3% of the mean reaction energy (0.04 eV), and four by over 10%. On the same structures and one k-point, VASP differed from our DFT code by a mean 0.7% in both 173 reaction energies (0.01 eV) and 100 removal energies (0.03 eV).", "lowest_structure_in_r²SCAN+rVV10": "The added atoms lie on the surface, and break none of its back bonds.", "reaction_energies_eV (negative is downhill)": [{"reaction": "1/2 O₂(g) → O(surface)", "mean_from_the_starting_surface": {"r²SCAN+rVV10": -1.03, "RPBE": -0.35, "rev-vdW-DF2": -0.82}, "methods_on_its_sign": "they agree", "mean_from_1_to_4_in_the_cell": {"r²SCAN+rVV10": -1.04, "RPBE": -0.37, "rev-vdW-DF2": -0.83}}, {"reaction": "O(g) → O(surface)", "mean_from_the_starting_surface": {"r²SCAN+rVV10": -3.86, "RPBE": -3.25, "rev-vdW-DF2": -3.9}, "methods_on_its_sign": "they agree"}, {"reaction": "H₂O(g) → O(surface) + H₂(g)", "mean_from_the_starting_surface": {"r²SCAN+rVV10": 1.45, "RPBE": 2.01, "rev-vdW-DF2": 1.6}, "methods_on_its_sign": "they agree"}], "taking_off_an_atom": {"about": "The energy to take one atom of the surface into the gas, alone or with ligands from within 5 Å. PET-MAD-S ranked up to 12 unlike atoms that have enough within that reach, mostly with only their own and the nearest others, and DFT relaxed what the easiest of those left behind. That had no further search, so each value is an upper bound on its reaction's energy in this cell. A lone atom was taken from a modified site. Bonds and moves are net changes, since a like atom can drop into the hole. Only these products were tried.", "from_this_surface": [{"leaves_as": "Ag(g)", "its_unpaired_electrons_in_r²SCAN+rVV10": 1, "energy_eV": {"r²SCAN+rVV10": 3.76, "RPBE": 2.27, "rev-vdW-DF2": 3.24}, "methods_on_the_sign": "they agree", "bonds_cut": {"Ag–Ag": 8, "Ag–O": 1}, "net_bonds_gained_by_the_rest": {"Ag–O": 1}, "atoms_tried": 1, "largest_move_of_the_rest_Å": 0.38}, {"leaves_as": "AgO(g)", "its_unpaired_electrons_in_r²SCAN+rVV10": 1, "energy_eV": {"r²SCAN+rVV10": 5.27, "RPBE": 3.39, "rev-vdW-DF2": 4.72}, "methods_on_the_sign": "they agree", "bonds_cut": {"Ag–Ag": 8, "Ag–O": 3}, "its_ligands": "It had 1 of its 1 ligand already.", "atoms_tried": 1, "largest_move_of_the_rest_Å": 0.11}], "from_the_starting_surface": [{"leaves_as": "Ag(g)", "its_unpaired_electrons_in_r²SCAN+rVV10": 1, "energy_eV": {"r²SCAN+rVV10": 3.69, "RPBE": 2.36, "rev-vdW-DF2": 3.23}, "methods_on_the_sign": "they agree", "bonds_cut": {"Ag–Ag": 8}, "atoms_tried": 1, "largest_move_of_the_rest_Å": 0.04}]}, "the_modified_layer": {"about": "All in r²SCAN+rVV10, as means over each group. For the surface's own atoms, two numbers are the values before and after the modification. Bonds are judged by distance. A back bond joins two of the starting surface's atoms, other than H and terminal groups, and counts as broken once it's 25% longer or another atom has gone into it. ICOHP (more negative for a stronger covalent bond, and not a bond energy) and the bond order ICOBI come from our DFT code's own, still provisional projection, and compare only between bonds of the same elements. Bader's charges are left out where their basins are in doubt. Löwdin's depend on the projection, and show only trends.", "added_atoms": [{"atoms": "4 O, bonded to 4 Ag", "height_over_those_Å": 0.74, "Bader_charge_e": -1.0, "Löwdin_charge_e": -1.04, "O–Ag": {"length_Å": 2.216, "ICOHP_eV": -1.38, "ICOBI": 0.21}}], "lowest_and_highest_added_atom_over_the_starting_top_Å": [0.75, 0.76], "mean_distance_to_the_nearest_like_added_atom_Å": {"O": 5.76}, "the_surface's_atoms": [{"atoms": "16 Ag, bonded to 1 O of the added atoms", "rise_Å": 0.02, "Bader_charge_e": [-0.02, 0.21], "change_of_Löwdin_charge_e": 0.25, "back_bonds_an_atom": {"before": 8.0, "kept": 8.0}, "kept_back_bonds": {"to": "Ag", "length_Å": [2.87, 2.881], "ICOHP_eV": [-0.65, -0.6], "ICOBI": [0.105, 0.094]}}], "broken_back_bonds_in_the_cell": 0}, "levels_eV": {"work_function_before_and_after": {"r²SCAN+rVV10": [4.28, 4.94], "RPBE": [4.05, 4.68], "rev-vdW-DF2": [4.53, 5.17]}, "its_change": {"r²SCAN+rVV10": 0.67, "RPBE": 0.63, "rev-vdW-DF2": 0.64}}, "other_structures": {"others_that_r²SCAN+rVV10_relaxed_to_within_0.01_to_0.2_eV_a_cell": 5, "some_with_other_sites_or_bonds (which needn't be the next lowest)": [{"r²SCAN+rVV10_energy_above_this_one_eV_a_cell": 0.21, "added_atoms": "4 O bonded to 5 Ag. Broken bonds of the surface's own: 8. New ones: 8."}]}, "structure": {"about": "Relaxed in r²SCAN+rVV10, in Cartesian Å, and without its 48 deepest atoms.", "cell": [[11.53, 0.0, 0.0], [0.0, 11.53, 0.0], [0.0, 0.0, 28.0]], "added": ["O 0.00 11.53 10.88", "O 5.77 8.65 10.88", "O 0.00 5.76 10.88", "O 5.77 2.88 10.88"], "others": ["Ag 1.48 7.24 10.14", "Ag 10.05 1.48 10.14", "Ag 10.05 10.05 10.14", "Ag 1.48 10.05 10.14", "Ag 4.29 10.12 10.14", "Ag 10.05 4.29 10.14", "Ag 7.24 7.17 10.14", "Ag 7.24 10.13 10.14", "Ag 4.29 7.17 10.14", "Ag 7.24 1.41 10.14", "Ag 4.29 4.36 10.14", "Ag 10.05 7.24 10.14", "Ag 7.24 4.36 10.14", "Ag 1.48 1.48 10.14", "Ag 1.48 4.29 10.14", "Ag 4.29 1.41 10.14", "Ag 2.90 5.76 8.14", "Ag 8.66 8.65 8.14", "Ag 2.87 2.88 8.14", "Ag 8.66 2.88 8.14", "Ag 2.87 8.65 8.14", "Ag 8.63 0.00 8.14", "Ag 8.63 5.77 8.14", "Ag 2.90 11.53 8.14", "Ag 0.00 8.65 8.11", "Ag 5.77 0.00 8.11", "Ag 5.77 5.77 8.11", "Ag 0.00 2.88 8.11", "Ag 5.77 2.88 8.06", "Ag 0.00 5.77 8.06", "Ag 5.77 8.65 8.06", "Ag 0.00 11.53 8.06"]}, "run_times": ["r²SCAN+rVV10 relaxation of the starting surface in our DFT code, with other functionals' single points (80 atoms): 1,541 s on 16 vCPUs (AMD EPYC).", "r²SCAN+rVV10 relaxations of a gas in our DFT code, with other functionals' single points, 6 runs (1 to 3 atoms): 29 to 800 s each on 8 vCPUs (AMD EPYC, Intel Xeon).", "relaxations with the treatment undone, on the learned potential PET-MAD-S (1.6): 25 s on 32 vCPUs (AMD EPYC 9755).", "r²SCAN+rVV10 relaxations of the surfaces that products leave behind, in our DFT code, with other functionals' single points, 2 runs (79 to 82 atoms): 731 to 3,544 s each on 32 vCPUs (AMD EPYC, AMD EPYC 9755).", "basin hopping on the learned potentials PET-MAD-XS and PET-MAD-S (1.6), 2 runs (84 atoms): 956 to 1,073 s each on 16 vCPUs (AMD EPYC).", "r²SCAN+rVV10 relaxations of a coverage's candidates in our DFT code, with other functionals' single points (84 atoms): 2,851 s on 32 vCPUs (AMD EPYC).", "relaxations with a learned potential, and not DFT, 3 runs (84 atoms): 1 s each on one shared H100."]}